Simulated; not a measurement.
{"reaction": "[La(HO₂)(H₂O)₇]²⁺ + HO₂⁻ ⇌ [La(HO₂)₂(H₂O)₅]⁺ + 2 H₂O", "what": "Binding of HO₂⁻, to give La(III) with 2 × peroxide, at a net charge of +1", "ligand": {"name": "peroxide", "as_a_neutral_molecule": "H₂O₂", "SMILES_without_its_movable_protons,_and_with_its_donors_numbered": "[O-:1][O-:2]"}, "about": "An equilibrium in water at 25 °C and infinite dilution, of the sort that decides what wet etches, cleans and polishes dissolve and keep in solution. A complex here has one central atom, and is given in its lowest form found, with whatever number of bound waters that has. Ions and ligands are crossed to fill series, so many of these species would really precipitate, polymerise or react further, or form too slowly to be seen, and none of that is considered.", "series": ["Binding of HO₂⁻, to give M(III) with 2 × peroxide, at a net charge of +1", "Binding of L, with a charge of −1, to give La(III) with 2 × L, at a net charge of +1", "Binding of HO₂⁻, to give La(III) with n × peroxide, at a net charge of +3 − n"], "method": {"solvent": "There are two models of the water, both inside a continuum. The fuller one gives each solute 12 explicit outer waters, beyond any that are bound to its centre. The other has no outer waters. The continuum has no hydrogen bonds, and hydrates small or highly charged ions too weakly, so without outer waters a reaction that neutralises charge is often too favourable by many powers of ten.", "structures": "The learned potential OrbMol-v2, with a cheap continuum and corrections from DFT, searched the number of bound waters, the donors, the protons' places, the shape and the conformation. The lowest forms were then relaxed in B3LYP-D4 by PySCF, in C-PCM water with SMD's radii, with def2-SVP on H to F, def2-TZVP on heavier atoms (less the main groups' f functions), and diffuse functions on N, chalcogens and halogens. They were ranked by their free energy in ωB97M-V, the main method, less 8 kJ/mol for each bound water, which is our estimate of its gain from outer waters. The lowest was given outer waters, as were any close second and any likely form with one or two more bound waters, which may last only among outer ones. The lowest of those was then taken, by that method and the potential's vibrations, or by DFT's own where those were in doubt. It's used in every method. The model with no outer waters uses the form from which that cluster was begun, which needn't be its own lowest. Except under its clusters, a species is described below as it is with no outer waters.", "outer_waters": "The learned potential searched about 250 arrangements of the outer waters on that form, and B3LYP-D4 relaxed the whole of the likeliest cluster in which the solute keeps its protons and ligands. Its vibrations are from one-sided differences of DFT's forces, less the potential's estimate of their anharmonic error. A solute X has the chemical potential of X(H₂O)₁₂, less that of (H₂O)₁₂ at a twelfth of the liquid's concentration. One minimum so stands for the liquid's many arrangements. Bound waters may come off as it relaxes, which leaves more than 12 outer ones, and those further ones are subtracted at water's own chemical potential. The solute's conformation isn't searched again among the waters, so it may keep an inner hydrogen bond that they would really open. A free ligand, or an ion with only water's ligands, usually has the mean of two or three independent searches. Any CCSD(T) value with outer waters is ωB97M-V's, plus what CCSD(T) changes in the reaction without them, in which each proton is for this counted as H₃O⁺ less H₂O. There is none if a species has another form among the waters.", "free_energies": "All methods share the terms for nuclear motion: a rigid rotor with B3LYP-D4's unscaled harmonic vibrations, from differences of its forces, with Grimme's free-rotor entropy for modes under about 100 cm⁻¹. Small imaginary wavenumbers, which waters' nearly free turns often give, count as real. The terms include the spin's multiplicity and the symmetry number, which for a complex and its clusters is that of its donors on the nearest ideal polyhedron, halved if it's chiral and its ligand isn't. A linear complex has the whole molecule's, if that is larger. Other forms, conformers and orbital degeneracy aren't counted. Solutes are at 1 mol/L, and water is the pure liquid.", "stand_ins": "So it searched again, with a closed-shell element standing in for the centre, for the forms and outer waters of [La(HO₂)(H₂O)₇]²⁺, and for the forms and outer waters of [La(HO₂)₂(H₂O)₅]⁺. DFT relaxed both results with the real element, and the second was taken if it was clearly lower or a new form.", "energies": "Final energies are single points by PySCF, in the def2-TZVPD basis with density fitting, in SMD's continuum of water at 25 °C, with SMD18's radii for Br and I and at least 2 Å for each metal. Elements past Kr have def2's scalar-relativistic core potentials, and there is no other relativity, no spin–orbit coupling and no counterpoise correction. The second continuum is C-PCM, with 1.2 times the van der Waals radii (1.32 Å for H, and at least 2.4 Å for metals) and no surface tensions. The values in a vacuum are on the same structures. There most ions with two or more negative charges don't bind their last electrons, which only the basis holds in.", "water": "With outer waters, a water molecule's chemical potential is the step from (H₂O)₁₂ to (H₂O)₁₃, by the means of about 16 searches of each. Without them, it's that of one molecule in the continuum, at 55.34 mol/L.", "properties": "Charges, spins and Wiberg's bond orders are of ωB97M-V's orbitals in SMD, in intrinsic atomic orbitals that are built on the free atoms' Hartree–Fock orbitals. The frontier levels are that calculation's too, where the lowest empty one is often a diffuse state, and the dipole is about the centre of mass.", "tests": "Of 464 species that were searched again with twice the starts, 13 came out over 14 kJ/mol lower with outer waters, which is 2.5 powers of ten in a constant, and 13 as much higher. The largest fall was 25 kJ/mol. Of 925 searches of outer waters on ions that had several, 1 ended over 25 kJ/mol above their middle one, or the lower of two. Such a stray is left out, but wouldn't be noticed in a complex with a ligand, which nearly always has only one. In 189 reactions with no outer waters, ωB97M-V/def2-QZVPPD was 2.9 kJ/mol from the main method on average (4.2% of their free energies' mean size). In 189 reactions with no outer waters, ωB97M-V by Psi4 was 0.9 kJ/mol from the main method on average (1.3% of their free energies' mean size).", "runs": "The runs below include those on rival forms, whose warnings needn't apply to the forms that are used."}, "results": [{"model": "with 12 outer waters", "equation": "[La(HO₂)(H₂O)₇]²⁺ + HO₂⁻ ⇌ [La(HO₂)₂(H₂O)₅]⁺ + 2 H₂O", "known_error": "Against 553 binding constants that were measured, or follow from measured constants, ωB97M-V's values with 12 outer waters were 2.5 powers of ten off on average (50% of their mean size), with a mean error of +1.8. The other methods' average misses were: PBE0-D3(BJ) 3.3, r²SCAN-D4 2.9, CCSD(T) 2.5 (on 131). Between like-charged cases that differ only in the ion or the ligand, the 2741 changes were off by 67% of their measured mean size, and 92% of the 1754 of a power of ten or more had the right sign. Within one oxidation state, the 2708 changes were off by 67% of their measured mean size, and 92% of the 1736 of a power of ten or more had the right sign. The check of ωB97M-V, whose marks were 2 powers of ten, 50% and 85%, was missed. For the 172 with a ligand that we class, like this one, as binding by two donors, the mean error was +2.3, with a standard deviation of 1.8. For the 137 with this case's charges, the mean error was +1.3, with a standard deviation of 2.0. For the 10 with this ion, the mean error was +0.7, with a standard deviation of 3.6. Too few have this ligand to give an error for those.", "scatter": "Independent searches of one solute's outer waters scatter by about 6 kJ/mol, which here is a standard deviation of about 1.5 in the value.", "log₁₀ K of binding": {"ωB97M-V": 1.4, "PBE0-D3(BJ)": 2.9, "r²SCAN-D4": 1.6}, "agreement": "The 3 methods agree in sign, and span 1.5, or 107% of ωB97M-V's value. They share the structures and the model of the water, whose errors aren't in that spread."}, {"model": "with no outer waters", "equation": "[La(HO₂)(H₂O)₇]²⁺ + HO₂⁻ ⇌ [La(HO₂)₂(H₂O)₅]⁺ + 2 H₂O", "known_error": "Against 553 binding constants that were measured, or follow from measured constants, ωB97M-V's values with no outer waters were 9.3 powers of ten off on average (185% of their mean size), with a mean error of +9.3. The other methods' average misses were: PBE0-D3(BJ) 10.0, r²SCAN-D4 10.1, LC-ωPBE-D3(BJ) 10.4, CCSD(T) 9.1 (on 188). Between like-charged cases that differ only in the ion or the ligand, the 2741 changes were off by 121% of their measured mean size, and 93% of the 1754 of a power of ten or more had the right sign. Within one oxidation state, the 2708 changes were off by 120% of their measured mean size, and 93% of the 1736 of a power of ten or more had the right sign. The check of ωB97M-V, whose marks were 2 powers of ten, 50% and 85%, was missed. For the 172 with a ligand that we class, like this one, as binding by two donors, the mean error was +9.8, with a standard deviation of 4.6. For the 137 with this case's charges, the mean error was +7.7, with a standard deviation of 4.2. For the 10 with this ion, the mean error was +6.9, with a standard deviation of 5.5. Too few have this ligand to give an error for those.", "log₁₀ K of binding": {"ωB97M-V": 7.8, "PBE0-D3(BJ)": 8.8, "r²SCAN-D4": 9.3, "LC-ωPBE-D3(BJ)": 8.0}, "agreement": "The 4 methods agree in sign, and span 1.5, or 19% of ωB97M-V's value. They share the structures and the model of the water, whose errors aren't in that spread.", "in_another_continuum": {"ωB97M-V in C-PCM": 13.8}}], "free_energy's_parts_kJ_per_mol": {"ωB97M-V energy in a vacuum": -796.3, "ωB97M-V SMD solvation": 755.5, "B3LYP-D4 nuclear motion, with spin and symmetry": -3.8, "total with no outer waters": -44.6, "ωB97M-V change to the model with outer waters": 36.7, "total with 12 outer waters": -7.9}, "species": [{"species": "[La(HO₂)(H₂O)₇]²⁺", "spin": "singlet", "coordination_number": 9, "shape": "distorted capped square antiprismatic", "bonds_to_the_centre": [{"donor": "O of HO₂", "B3LYP-D4_lengths_Å": [2.424], "ωB97M-V_bond_orders": [0.45]}, {"donor": "OH of HO₂", "B3LYP-D4_lengths_Å": [2.645], "ωB97M-V_bond_orders": [0.21]}, {"donor": "H₂O", "B3LYP-D4_lengths_Å": [2.656, 2.661, 2.666, 2.668, 2.672, 2.676, 2.691], "ωB97M-V_bond_orders": [0.25, 0.24, 0.24, 0.24, 0.23, 0.24, 0.23]}], "ωB97M-V_charges_e": {"La": 1.7, "HO₂": -0.63, "H₂O, on average": 0.13}, "the_ligands'_movable_protons_are_on": {"O, bound to the centre": 1}, "most_positive_proton": {"on": "O", "ωB97M-V_charge_e": 0.428, "B3LYP-D4_bond_length_Å": 0.97}, "ωB97M-V_levels_eV": {"highest filled": -9.506, "lowest empty": 0.287}, "ωB97M-V_dipole_D": 10.71, "ωB97M-V_SMD_solvation_energy_kJ_per_mol": -959.5, "B3LYP-D4_zero_point_energy_kJ_per_mol": 471.3, "symmetry_number": 1, "searched": {"relaxations by the learned potential": 792, "constitutions ranked by DFT": 94, "forms that DFT began to relax": 20}, "other_forms": [{"form": "[La(HO₂)(H₂O)₆]²⁺", "spin": "singlet", "shape": "dodecahedral", "donors": {"O of HO₂": 1, "OH of HO₂": 1, "H₂O": 6}, "the_ligands'_movable_protons_are_on": {"O, bound to the centre": 1}, "free_energy_above_it_with_no_outer_waters_kJ_per_mol": {"ωB97M-V": 0.8, "PBE0-D3(BJ)": -3.3, "r²SCAN-D4": 1.5, "LC-ωPBE-D3(BJ)": -4.2}}, {"form": "[La(HO₂)(H₂O)₅]²⁺", "spin": "singlet", "shape": "capped trigonal prismatic", "donors": {"O of HO₂": 1, "OH of HO₂": 1, "H₂O": 5}, "the_ligands'_movable_protons_are_on": {"O, bound to the centre": 1}, "free_energy_above_it_with_no_outer_waters_kJ_per_mol": {"ωB97M-V": 7.9, "PBE0-D3(BJ)": 0.3, "r²SCAN-D4": 10.8, "LC-ωPBE-D3(BJ)": -1.4}}], "forms_compared_with_outer_waters": {"about": "Each is from its own search, and as DFT left it. Their free energies are by ωB97M-V and the learned potential's vibrations, and are unsure by about 10 kJ/mol. ", "forms": [{"form": "[La(HO₂)(H₂O)₇]²⁺", "spin": "singlet", "shape": "capped square antiprismatic", "donors": {"OH of HO₂": 1, "O of HO₂": 1, "H₂O": 7}, "the_ligands'_movable_protons_are_on": {"O, bound to the centre": 1}, "free_energy_kJ_per_mol": 0}, {"form": "[La(HO₂)(H₂O)₆]²⁺", "spin": "singlet", "shape": "dodecahedral", "donors": {"O of HO₂": 1, "OH of HO₂": 1, "H₂O": 6}, "the_ligands'_movable_protons_are_on": {"O, bound to the centre": 1}, "free_energy_kJ_per_mol": 21}]}, "its_clusters_with_outer_waters": [{"hydrogen_bonds_given_to_the_outer_waters": 11, "hydrogen_bonds_taken_from_them": 7, "ωB97M-V_charge_on_them_e": 0.35, "B3LYP-D4_bonds_to_the_centre_Å": {"O of HO₂": [2.524], "OH of HO₂": [2.663], "H₂O": [2.633, 2.64, 2.657, 2.66, 2.667, 2.676, 2.71]}, "ωB97M-V_chemical_potential_less_that_with_no_outer_waters_kJ_per_mol": -13.9}]}, {"species": "HO₂⁻", "spin": "singlet", "the_ligands'_movable_protons_are_on": {"O": 1}, "most_positive_proton": {"on": "O", "ωB97M-V_charge_e": 0.394, "B3LYP-D4_bond_length_Å": 0.971}, "ωB97M-V_most_negative_donor's_charge_e": -0.85, "ωB97M-V_levels_eV": {"highest filled": -8.121, "lowest empty": 1.699}, "ωB97M-V_dipole_D": 3.72, "ωB97M-V_SMD_solvation_energy_kJ_per_mol": -365.7, "B3LYP-D4_zero_point_energy_kJ_per_mol": 34.9, "symmetry_number": 1, "searched": {"relaxations by the learned potential": 88, "constitutions ranked by DFT": 1, "forms that DFT began to relax": 3}, "its_clusters_with_outer_waters": [{"hydrogen_bonds_given_to_the_outer_waters": 1, "hydrogen_bonds_taken_from_them": 5, "ωB97M-V_charge_on_them_e": -0.4, "ωB97M-V_chemical_potential_less_that_with_no_outer_waters_kJ_per_mol": -34.4}, {"hydrogen_bonds_given_to_the_outer_waters": 1, "hydrogen_bonds_taken_from_them": 5, "ωB97M-V_charge_on_them_e": -0.4, "ωB97M-V_chemical_potential_less_that_with_no_outer_waters_kJ_per_mol": -32.3}, {"hydrogen_bonds_given_to_the_outer_waters": 1, "hydrogen_bonds_taken_from_them": 4, "ωB97M-V_charge_on_them_e": -0.36, "ωB97M-V_chemical_potential_less_that_with_no_outer_waters_kJ_per_mol": -36.6}]}, {"species": "[La(HO₂)₂(H₂O)₅]⁺", "spin": "singlet", "coordination_number": 9, "shape": "distorted tricapped trigonal prismatic", "bonds_to_the_centre": [{"donor": "O of HO₂", "B3LYP-D4_lengths_Å": [2.426, 2.467], "ωB97M-V_bond_orders": [0.44, 0.37]}, {"donor": "OH of HO₂", "B3LYP-D4_lengths_Å": [2.63, 2.684], "ωB97M-V_bond_orders": [0.22, 0.19]}, {"donor": "H₂O", "B3LYP-D4_lengths_Å": [2.66, 2.665, 2.668, 2.688, 2.76], "ωB97M-V_bond_orders": [0.24, 0.24, 0.24, 0.23, 0.2]}], "ωB97M-V_charges_e": {"La": 1.67, "HO₂, on average": -0.63, "H₂O, on average": 0.12}, "the_ligands'_movable_protons_are_on": {"O, bound to the centre": 2}, "most_positive_proton": {"on": "O", "ωB97M-V_charge_e": 0.426, "B3LYP-D4_bond_length_Å": 0.97}, "ωB97M-V_levels_eV": {"highest filled": -9.378, "lowest empty": 0.376}, "ωB97M-V_dipole_D": 17.18, "ωB97M-V_SMD_solvation_energy_kJ_per_mol": -508.0, "B3LYP-D4_zero_point_energy_kJ_per_mol": 391.9, "symmetry_number": 0.5, "searched": {"relaxations by the learned potential": 1056, "constitutions ranked by DFT": 182, "forms that DFT began to relax": 31}, "other_forms": [{"form": "[La(HO₂)₂(H₂O)₄]⁺", "spin": "singlet", "shape": "dodecahedral", "donors": {"O of HO₂": 2, "OH of HO₂": 2, "H₂O": 4}, "the_ligands'_movable_protons_are_on": {"O, bound to the centre": 2}, "free_energy_above_it_with_no_outer_waters_kJ_per_mol": {"ωB97M-V": -5.4, "PBE0-D3(BJ)": -8.4, "r²SCAN-D4": -2.2, "LC-ωPBE-D3(BJ)": -9.9}}, {"form": "[La(HO₂)₂(H₂O)₆]⁺", "spin": "singlet", "shape": "capped square antiprismatic", "donors": {"O of HO₂": 2, "OH of HO₂": 1, "H₂O": 6}, "the_ligands'_movable_protons_are_on": {"O": 1, "O, bound to the centre": 1}, "free_energy_above_it_with_no_outer_waters_kJ_per_mol": {"ωB97M-V": 18.3, "PBE0-D3(BJ)": 18.6, "r²SCAN-D4": 15.7, "LC-ωPBE-D3(BJ)": 22.2}}], "B3LYP-D4_harmonic_wavenumbers_cm⁻¹": "57i 43 54 60 65 72 79 83 89 91 96 99 101 107 108 111 114 172 193 199 206 211 224 227 240 242 261 287 296 332 339 344 346 352 356 390 413 432 733 879 887 1246 1257 1568 1568 1568 1574 1596 3470 3727 3734 3761 3761 3762 3763 3814 3839 3839 3839 3841", "B3LYP-D4_atoms_Å": "La 0.000 0.000 0.000; O 0.611 2.384 0.180; O 1.766 1.812 0.897; O 0.769 -1.270 1.919; O 1.626 -1.870 0.880; O -2.271 -1.240 0.637; O -1.172 1.478 2.016; O -1.948 1.321 -1.298; O 1.895 0.253 -1.849; O -0.696 -1.615 -2.006; H -2.700 -0.907 1.441; H 0.003 -2.184 -2.365; H -1.770 2.267 -1.414; H -2.112 1.670 1.879; H 1.938 -0.462 -2.504; H 2.492 1.896 0.254; H -1.081 -1.172 -2.779; H -0.686 2.200 1.554; H 2.509 -1.508 1.072; H 1.868 1.071 -2.370; H -2.821 1.282 -0.878; H -2.972 -1.257 -0.034", "forms_compared_with_outer_waters": {"about": "Each is from its own search, and as DFT left it. Their free energies are by ωB97M-V and the learned potential's vibrations, and are unsure by about 10 kJ/mol. ", "forms": [{"form": "[La(HO₂)₂(H₂O)₅]⁺", "spin": "singlet", "shape": "tricapped trigonal prismatic", "donors": {"O of HO₂": 2, "OH of HO₂": 2, "H₂O": 5}, "the_ligands'_movable_protons_are_on": {"O, bound to the centre": 2}, "free_energy_kJ_per_mol": 0}, {"form": "[La(HO₂)₂(H₂O)₄]⁺", "spin": "singlet", "shape": "dodecahedral", "donors": {"O of HO₂": 2, "OH of HO₂": 2, "H₂O": 4}, "the_ligands'_movable_protons_are_on": {"O, bound to the centre": 2}, "free_energy_kJ_per_mol": 9}, {"form": "[La(HO₂)₂(H₂O)₅]⁺", "spin": "singlet", "shape": "square antiprismatic", "donors": {"O of HO₂": 2, "OH of HO₂": 1, "H₂O": 5}, "the_ligands'_movable_protons_are_on": {"O": 1, "O, bound to the centre": 1}, "free_energy_kJ_per_mol": 13}]}, "its_clusters_with_outer_waters": [{"hydrogen_bonds_given_to_the_outer_waters": 11, "hydrogen_bonds_taken_from_them": 6, "ωB97M-V_charge_on_them_e": 0.24, "B3LYP-D4_bonds_to_the_centre_Å": {"O of HO₂": [2.453, 2.507], "OH of HO₂": [2.623, 2.657], "H₂O": [2.637, 2.685, 2.699, 2.699, 2.727]}, "ωB97M-V_chemical_potential_less_that_with_no_outer_waters_kJ_per_mol": -29.7}], "the_first_cluster's_B3LYP-D4_atoms_Å": "La 0.000 0.000 0.000; O 1.055 2.272 0.100; O 1.697 1.621 1.246; O 0.701 -1.481 1.826; O 0.712 -2.426 0.698; O -2.446 -0.939 0.302; O -1.279 1.255 1.999; O -1.267 1.562 -1.800; O 2.092 -0.172 -1.697; O -0.581 -1.530 -2.181; H -3.100 -0.223 0.452; H 0.168 -2.163 -2.237; H -1.808 2.280 -1.383; H -2.241 1.253 1.803; H 2.020 -1.044 -2.146; H 2.669 1.669 1.021; H -0.518 -1.020 -3.028; H -1.038 2.205 1.969; H 1.672 -2.598 0.522; H 1.844 0.513 -2.364; H -1.863 1.099 -2.407; H -2.805 -1.510 -0.415; O 3.144 -0.942 2.772; H 2.245 -1.179 2.404; H 3.307 -1.599 3.463; O -0.619 3.860 1.250; H 0.116 3.339 0.782; H -0.219 4.655 1.630; O -0.295 -0.153 -4.535; H 0.134 -0.697 -5.213; H 0.356 0.542 -4.313; O 4.520 -0.593 -0.592; H 3.697 -0.359 -1.093; H 5.216 -0.679 -1.261; O 1.122 1.911 -3.251; H 0.301 1.970 -2.713; H 1.755 2.534 -2.828; O -3.036 -2.618 -1.807; H -2.144 -2.296 -2.092; H -3.654 -2.280 -2.472; O 4.277 1.932 0.529; H 4.049 2.471 -0.256; H 4.514 1.049 0.164; O 1.851 -2.847 -2.411; H 2.416 -3.100 -1.644; H 2.233 -3.274 -3.192; O 3.268 -2.989 -0.074; H 3.852 -2.196 -0.159; H 3.795 -3.677 0.360; O -2.678 3.429 -0.422; H -1.973 3.761 0.194; H -3.068 4.209 -0.843; O 2.827 3.297 -1.543; H 2.809 4.264 -1.494; H 2.148 2.975 -0.873; O -3.862 1.354 0.918; H -3.614 2.169 0.420; H -4.685 1.554 1.389"}], "run_times": ["a search by a learned potential (OrbMol-v2, with a cheap continuum), with single points by B3LYP-D4 in C-PCM water in PySCF, 4 runs (3 to 31 atoms): 18 to 925 s each on 8 vCPUs (AMD EPYC, Intel Xeon).", "relaxation of the likeliest forms by B3LYP-D4 in C-PCM water, in PySCF, 3 runs (31 atoms): 194 to 1,415 s each on 16 vCPUs (AMD EPYC, Intel Xeon).", "a search by a learned potential (OrbMol-v2, with a cheap continuum), with single points and forces by B3LYP-D4 in C-PCM water in PySCF, 4 runs (28 to 31 atoms): 629 to 1,154 s each on 8 vCPUs (AMD EPYC, Intel Xeon).", "relaxation of the likeliest forms by B3LYP-D4 in C-PCM water, in PySCF, 8 runs (22 to 28 atoms): 243 to 1,323 s each on 8 vCPUs (AMD EPYC, Intel Xeon).", "a search by a learned potential (OrbMol-v2, with a cheap continuum and a closed-shell stand-in for the centre), with single points by B3LYP-D4 in C-PCM water in PySCF, 2 runs (28 to 31 atoms): 1,004 to 1,459 s each on 8 vCPUs (AMD EPYC).", "a search by a learned potential (OrbMol-v2, with a cheap continuum and a closed-shell stand-in for the centre), with single points and forces by B3LYP-D4 in C-PCM water in PySCF, 4 runs (28 to 31 atoms): 735 to 2,058 s each on 8 vCPUs (AMD EPYC, Intel Xeon).", "relaxation of the likeliest forms by B3LYP-D4 in C-PCM water, in PySCF, 2 runs (3 atoms): 17 to 31 s each on 4 vCPUs (AMD EPYC).", "vibrations by B3LYP-D4 in C-PCM water, in PySCF, 2 runs (3 atoms): 5 to 7 s each on 4 vCPUs (AMD EPYC).", "def2-TZVPD single points in PySCF, in four functionals in SMD water, and in ωB97M-V also in C-PCM and a vacuum, 20 runs (3 to 28 atoms): 11 to 1,331 s each on 4 vCPUs (AMD EPYC, Intel Xeon).", "vibrations by B3LYP-D4 in C-PCM water, in PySCF, 6 runs (19 to 25 atoms): 353 to 807 s each on 16 vCPUs (AMD EPYC, Intel Xeon).", "a search of outer waters by a learned potential (OrbMol-v2, with a cheap continuum), 8 runs (39 to 61 atoms): 526 to 1,245 s each on 32 vCPUs (AMD EPYC).", "relaxation with outer waters by B3LYP-D4 in C-PCM water, in PySCF, 13 runs (39 to 61 atoms): 289 to 1,622 s each on 16 vCPUs (AMD EPYC, Intel Xeon).", "a search of outer waters by a learned potential (OrbMol-v2, with a cheap continuum), with a closed-shell stand-in for the centre, 5 runs (55 to 61 atoms): 915 to 2,045 s each on 32 vCPUs (AMD EPYC, Intel Xeon).", "def2-TZVPD single points in PySCF, in three functionals in SMD water, 5 runs (55 to 61 atoms): 764 to 1,113 s each on 32 vCPUs (AMD EPYC).", "vibrations with outer waters by B3LYP-D4 in C-PCM water, in PySCF, 9 runs (39 to 61 atoms): 663 to 3,007 s each on 32 vCPUs (AMD EPYC, Intel Xeon).", "def2-TZVPD single points in PySCF, in three functionals in SMD water, 3 runs (39 atoms): 1,070 to 1,214 s each on 8 vCPUs (AMD EPYC)."]}